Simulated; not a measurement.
{"material": "amorphous Si₅₃N₂₆H₁₃O₈ at 2.185 g/cm³", "family": "covalent amorphous films", "design": {"base": "Si", "second": "N", "second_percent": 26, "third": "H", "third_percent": 13, "fourth": "O", "fourth_percent": 8, "packing": 85}, "nominal_atomic_percent": {"H": 13.0, "N": 26.0, "O": 8.0, "Si": 53.0}, "method": "One cell of this glass, which learned potentials quenched from the melt and DFT then relaxed. One cell's values scatter about the glass's. Springs hindered gas molecules from forming while it was hot, and O from bonding to C or H. The density is an input. So fast a quench leaves far more dangling bonds than a real film has, and the composition may really crystallise or unmix. VASP then calculated the cells in r²SCAN+rVV10 at one k-point, without spin. A cell counts as relaxed if no force is over 0.15 eV/Å. A learned potential proposes how the ions follow a strain or a field, and directions in which it slides are pinned. That can leave one cell's modulus a fifth too high. The moduli are Voigt's averages, an upper bound. Neighbours are counted within 0.4 Å of the sum of their covalent radii but not across four-membered rings, and their means are over the atoms other than hydrogen. The mean bond length averages each kind of bond's median, and leaves out bonds to hydrogen. The formation energy is from the elements' crystals and molecules, whose runs had their own cutoff and k-meshes, with no correction. The electrons' responses are plain r²SCAN's. The spectrum is of independent electrons on a finer mesh, with the empty bands raised by HSE06's shift. The index is at 633 nm, from ε∞ in a finite field, with that spectrum's dispersion. A defect's absorption can pull a cell's index below √ε∞.", "check_against_measurements": {"summary": "Against measurements on deposited films, at their measured densities, this method's mean error, and its root-mean-square error in a change, were: Young's modulus 15% high and 31% (9 cases, and 4 with no value); index 31% high and 76% (10 cases, and 7 with no value); dielectric constant κ 4% low and 23% (13 cases, and 1 with no value). Over amorphous materials of all sorts, they were 1% high and 2% for 50 bond lengths, and 1% high and 13% for 53 coordination numbers. The index did no better than predicting no change. No formation energy or thermal conductivity was compared.", "properties": {"Young's modulus": {"bar": "missed, with an error in a change of 31%, against a bar of 22% and 143% for predicting no change", "least_change_taken_as_resolved": "37%"}, "dielectric constant κ": {"bar": "missed, with an error in a change of 23%, against a bar of 15% and 40% for predicting no change", "least_change_taken_as_resolved": "27%"}, "mean bond length": {"bar": "missed, with an error in a change of 2.7% among films, against a bar of 2% and 22% for predicting no change", "least_change_taken_as_resolved": "4%"}, "mean coordination number": {"bar": "missed, with an error in a change of 13% (15% among films), against a bar of 10% and 69% for predicting no change", "least_change_taken_as_resolved": "17%"}}, "failed": {"refractive index": "an error in a change of 76%, against a bar of 3.5% and 18% for predicting no change"}}, "atoms_in_the_cell": {"H": 14, "N": 28, "O": 9, "Si": 58}, "density_g_per_cm3": 2.185, "youngs_modulus_gpa": 94.958, "mean_coordination": 3.484, "mean_bond_length_angstrom": 1.96, "formation_energy_ev_per_atom": -0.688, "pressure_gpa": -1.842, "bulk_modulus_gpa": 51.83, "shear_modulus_gpa": 39.743, "failures": [], "structure_from_the_learned_potential": {"cubic_cell_side_angstrom": 11.831, "positions_angstrom": {"H": [[1.599, 0.281, 8.766], [0.734, 11.517, 6.436], [4.418, 10.783, 11.474], [9.114, 1.578, 5.337], [7.097, 4.546, 3.972], [5.801, 7.184, 7.58], [7.594, 11.641, 6.829], [2.076, 9.223, 10.402], [4.799, 11.277, 2.002], [6.357, 2.587, 5.149], [1.709, 3.107, 7.476], [6.566, 11.249, 3.653], [10.229, 0.875, 3.145], [6.957, 3.582, 7.692]], "N": [[8.778, 1.781, 8.345], [11.822, 11.494, 0.975], [1.138, 2.081, 11.349], [8.174, 11.544, 9.459], [8.804, 4.237, 9.391], [8.845, 0.149, 0.705], [9.42, 6.716, 7.479], [10.94, 5.909, 9.668], [10.441, 1.009, 10.598], [11.537, 3.201, 9.172], [11.768, 4.92, 6.913], [10.137, 9.98, 11.211], [10.256, 5.863, 4.873], [10.556, 3.882, 11.591], [9.043, 2.823, 1.798], [0.906, 5.244, 3.333], [9.142, 7.545, 0.796], [1.199, 4.854, 0.461], [10.646, 3.263, 4.108], [7.892, 2.28, 11.123], [9.297, 3.91, 6.57], [0.671, 0.684, 8.73], [10.171, 11.385, 7.258], [11.363, 2.068, 6.591], [0.003, 2.407, 1.747], [10.219, 5.307, 2.184], [8.115, 5.058, 0.13], [6.605, 1.341, 1.787]], "O": [[2.432, 2.927, 3.498], [3.582, 8.362, 7.564], [3.562, 10.912, 6.573], [4.398, 10.277, 9.073], [5.801, 9.566, 6.857], [2.328, 0.835, 1.937], [4.14, 10.068, 4.109], [3.614, 0.799, 4.425], [1.732, 10.91, 4.579]], "Si": [[4.14, 3.047, 8.593], [5.924, 3.666, 4.215], [6.234, 11.517, 2.23], [4.471, 3.712, 0.43], [0.153, 8.331, 5.897], [5.284, 10.069, 10.491], [9.605, 6.978, 9.318], [5.397, 4.361, 10.169], [8.769, 1.252, 10.015], [4.225, 5.052, 5.142], [7.638, 3.961, 10.668], [10.46, 4.311, 9.937], [0.876, 8.348, 10.544], [9.493, 9.232, 0.855], [5.801, 7.88, 11.694], [3.336, 5.07, 7.315], [0.266, 3.334, 7.522], [8.099, 6.781, 11.42], [8.62, 0.135, 7.827], [1.465, 5.943, 1.778], [0.239, 3.456, 0.403], [7.532, 10.094, 10.208], [9.417, 4.322, 1.005], [10.379, 11.601, 11.774], [1.155, 9.449, 4.026], [0.789, 6.369, 9.422], [7.689, 10.579, 0.704], [0.934, 1.091, 1.136], [0.04, 1.692, 9.946], [4.925, 7.48, 2.145], [0.511, 7.925, 1.022], [4.327, 9.825, 7.523], [11.676, 9.944, 1.977], [8.84, 8.111, 6.493], [10.41, 2.267, 2.727], [1.156, 6.201, 7.105], [2.502, 4.558, 3.651], [3.308, 1.625, 3.035], [3.287, 11.145, 4.975], [4.238, 6.974, 8.225], [5.072, 7.17, 4.568], [6.433, 8.114, 6.358], [10.654, 9.086, 9.761], [8.398, 3.388, 7.932], [4.353, 6.443, 10.503], [10.142, 5.413, 6.529], [3.458, 8.62, 3.604], [11.024, 4.884, 3.692], [3.744, 5.507, 1.808], [2.874, 2.946, 10.686], [11.642, 0.484, 7.216], [8.072, 1.68, 0.931], [10.068, 2.662, 5.622], [10.436, 9.651, 7.437], [10.318, 7.022, 1.959], [10.167, 7.569, 4.502], [2.213, 5.163, 10.838], [5.343, 2.479, 2.221]]}}, "structure_relaxed_by_dft": {"cubic_cell_side_angstrom": 11.831, "positions_angstrom": {"H": [[1.624, 0.31, 8.764], [0.777, 11.531, 6.41], [4.383, 10.822, 11.463], [9.1, 1.583, 5.348], [7.141, 4.446, 4.123], [5.822, 7.149, 7.66], [7.626, 11.632, 6.771], [2.08, 9.2, 10.441], [4.794, 11.259, 2.01], [6.269, 2.448, 5.148], [1.723, 3.125, 7.464], [6.593, 11.255, 3.638], [10.222, 0.849, 3.154], [6.951, 3.625, 7.643]], "N": [[8.745, 1.781, 8.33], [11.801, 11.507, 0.982], [1.146, 2.092, 11.344], [8.195, 11.523, 9.436], [8.786, 4.218, 9.39], [8.806, 0.134, 0.652], [9.408, 6.736, 7.49], [10.916, 5.913, 9.661], [10.44, 1.02, 10.58], [11.535, 3.213, 9.172], [11.78, 4.948, 6.921], [10.149, 9.99, 11.207], [10.268, 5.862, 4.868], [10.546, 3.88, 11.588], [9.041, 2.799, 1.783], [0.923, 5.222, 3.302], [9.192, 7.539, 0.749], [1.198, 4.852, 0.431], [10.64, 3.26, 4.1], [7.87, 2.276, 11.111], [9.317, 3.919, 6.576], [0.694, 0.713, 8.719], [10.203, 11.394, 7.262], [11.363, 2.083, 6.597], [11.823, 2.404, 1.737], [10.229, 5.296, 2.171], [8.104, 5.045, 0.128], [6.575, 1.335, 1.757]], "O": [[2.404, 2.894, 3.533], [3.589, 8.396, 7.593], [3.573, 10.946, 6.568], [4.384, 10.352, 9.073], [5.792, 9.549, 6.873], [2.331, 0.844, 1.93], [4.153, 10.041, 4.151], [3.693, 0.796, 4.379], [1.76, 10.969, 4.562]], "Si": [[4.092, 3.032, 8.575], [5.922, 3.595, 4.257], [6.238, 11.505, 2.214], [4.465, 3.746, 0.451], [0.167, 8.355, 5.927], [5.282, 10.122, 10.489], [9.582, 6.999, 9.33], [5.366, 4.347, 10.164], [8.751, 1.239, 10.004], [4.215, 4.993, 5.17], [7.61, 3.954, 10.662], [10.442, 4.31, 9.935], [0.868, 8.34, 10.589], [9.474, 9.243, 0.842], [5.833, 7.895, 11.715], [3.333, 5.084, 7.327], [0.274, 3.353, 7.526], [8.085, 6.771, 11.431], [8.627, 0.134, 7.801], [1.492, 5.94, 1.753], [0.23, 3.459, 0.398], [7.523, 10.037, 10.114], [9.407, 4.309, 0.999], [10.362, 11.615, 11.758], [1.142, 9.512, 4.062], [0.772, 6.368, 9.442], [7.656, 10.541, 0.662], [0.932, 1.092, 1.133], [0.039, 1.703, 9.938], [4.954, 7.483, 2.173], [0.551, 7.943, 1.068], [4.324, 9.869, 7.536], [11.624, 9.965, 1.99], [8.845, 8.128, 6.505], [10.401, 2.248, 2.726], [1.165, 6.236, 7.119], [2.526, 4.529, 3.638], [3.319, 1.643, 3.018], [3.323, 11.171, 4.964], [4.209, 7.001, 8.251], [5.023, 7.125, 4.599], [6.394, 8.093, 6.381], [10.65, 9.084, 9.778], [8.387, 3.395, 7.918], [4.366, 6.436, 10.527], [10.144, 5.428, 6.537], [3.456, 8.609, 3.615], [11.04, 4.88, 3.685], [3.745, 5.527, 1.836], [2.91, 2.902, 10.71], [11.675, 0.496, 7.198], [8.051, 1.666, 0.911], [10.07, 2.667, 5.623], [10.456, 9.664, 7.45], [10.351, 7.009, 1.919], [10.182, 7.568, 4.515], [2.219, 5.139, 10.804], [5.359, 2.51, 2.204]]}}, "run_times": ["melt and quenches on learned NEPs in LAMMPS, and an anneal on PET-MAD-S 1.6, 6 runs (106 to 112 atoms): 5,525 to 6,458 s each on 4 vCPUs (AMD EPYC).", "r²SCAN+rVV10 relaxation in VASP, 6 runs (106 to 112 atoms): 562 to 1,104 s each on 16 vCPUs (AMD EPYC, Intel Xeon).", "r²SCAN response to a field in VASP, 4 runs (107 to 112 atoms): 725 to 2,804 s each on 16 vCPUs (AMD EPYC, Intel Xeon).", "r²SCAN response to a field in VASP (again, by damped steps, as the Born charges had missed their sum rule), 3 runs (107 to 109 atoms): 2,035 to 4,123 s each on 16 vCPUs (AMD EPYC, Intel Xeon).", "r²SCAN+rVV10 force constants in VASP, 4 runs (107 to 112 atoms): 887 to 996 s each on 16 vCPUs (AMD EPYC).", "r²SCAN+rVV10 elastic constants in VASP, 6 runs (106 to 112 atoms): 732 to 2,238 s each on 16 vCPUs (AMD EPYC, Intel Xeon).", "HSE06 levels in VASP, 4 runs (107 to 112 atoms): 95 to 158 s each on 16 vCPUs (AMD EPYC, Intel Xeon).", "r²SCAN optical spectrum in VASP, 4 runs (107 to 112 atoms): 383 to 828 s each on 16 vCPUs (AMD EPYC, Intel Xeon)."]}